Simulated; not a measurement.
{"formula": "SrAgAs", "space_group": "P6_3/mmc", "property": "refractive index and optical absorption", "method": {"name": "r²SCAN by independent particles, moved to HSE06's gap, without excitons, local fields, phonons or spin–orbit coupling", "program": "dft"}, "notes": ["Optical spectrum by independent particles, in the DFT code with r²SCAN, without excitons, local fields, phonons or spin–orbit coupling. Every transition is moved up by 0.26 eV, which makes the least direct gap 0.36 eV, as in HSE06. That is also its band gap."], "caution": "Some of these results are doubtful; see the notes after them.", "values": {"refractive_index_at_589_nm": null, "onset_of_direct_absorption_at_1_per_μm_eV": null}, "structure": {"cell": {"a": 4.537, "c": 8.381}, "sites": [["Sr", "2a", 0, 0, 0], ["Ag", "2c", "1/3", "2/3", 0.25], ["As", "2d", "1/3", "2/3", 0.75]], "relaxed_in": "r²SCAN", "starting_structure": "a measured one from the Crystallography Open Database"}, "ground_state": {"method": "r²SCAN", "program": "dft", "energy_above_hull_meV_per_atom": 0, "magnetic_order": "none"}, "notes_on_the_results": {"notes": ["The unshifted direct gap is under 0.15 eV. The dipoles grow as one over that gap, and a shift doesn't shrink them, so the absorption near the edge can be far too high. So none of the figures in these notes is given as a value.", "The transition across r²SCAN's least direct gap, at Γ, is allowed: its Kane energy 2|p|²/m is 7.6 eV, as a mean over polarisations (11 across c and 0.00 along c). That is summed over the 2 transitions within about 0.03 eV of the lowest.", "Averaged over polarisations, absorption reaches 1 per μm (10⁴ cm⁻¹) at 0.37 eV, which is 0.01 eV above the band gap of 0.36 eV, and 10 per μm at 1.79 eV. At 589 nm (2.10 eV) it is 13 per μm.", "Some polarisation reaches 1 per μm at 0.36 eV, and at 2.05 eV all of them do, a spread of 1.68 eV. By axis, it is first reached at 0.36 eV across c and 2.05 eV along c.", "Up to 7 eV, the mean ε₂ has a peak of 24 at 2.9 eV.", "With the ions held, the mean permittivity is 13.38 in the static limit, for a long-wave index of 3.66 and a birefringence of 1.003. At 589 nm the mean refractive index is 3.71 (3.79 across c and 3.60 along c), with a birefringence of 0.195. That photon's energy lies above the direct gap, so the index there is the real part of a complex one, and can change fast with the wavelength. The mean index rises by 0.7912 from 656 to 486 nm, for an Abbe number of 3.4, which doesn't count, since the crystal absorbs at or near those wavelengths.", "Sunlight (AM1.5G) offers 67.5 mA/cm² above the band gap of 0.36 eV, of which a film 500 nm thick on a mirror, with no reflection at its front, absorbs 66.2. With only the radiative loss of a perfect absorber with that gap, the film's efficiency would be 7.5%.", "The shift exceeds the gap that it corrects, so the strength of the absorption near the edge is uncertain.", "The remaining notes are on the crystal's structure and ground state.", "Learned potentials relaxed some other structures of this formula and put them higher, and DFT didn't calculate them, so one may still be lower.", "In r²SCAN, a gap as narrow as this crystal's is often half the real one, or less."], "on_the_method": {"known_error": "Our tests don't cover a spectrum that fails its checks."}}, "run_times": {"this_property": ["HSE06 single point (6 atoms, 144 k-points): 18 s on 16 vCPUs (AMD EPYC).", "HSE06 single point with band energies, 2 runs (6 atoms, 144 k-points, bands at 3 k-points): 32 to 37 s each on 16 vCPUs (AMD EPYC).", "r²SCAN single point with independent-particle optics, 2 runs (6 atoms, 320 k-points): 6 s (1 k-point for the optics, 19 empty bands) and 2.7 min (38 empty bands) on 4 vCPUs (AMD EPYC).", "Together these used 34 vCPU-minutes."]}}